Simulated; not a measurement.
{"formula": "Y3RuAu2", "space_group": "P4/mmm", "property": "plasma frequency and Fermi velocity", "method": {"name": "r²SCAN", "program": "The DFT code and BoltzTraP2 26.3.1", "known_error": "In our tests on 28 metals, its plasma frequencies missed the measured ones by 13% in the median and were mostly too high, most of all in the magnets Fe and FeSn, at 1.7 and 2.6 times the measured."}, "notes": ["BoltzTraP2 interpolated the bands from 371 irreducible k-points. The sums over the Fermi surface are at 300 K, without spin–orbit coupling. The plasma frequency is Drude's, unscreened. All electrons are taken to have one mean free path λ, which isn't calculated. Correlations that make electrons heavier are left out."], "values": {"plasma_frequency_eV": 4.91, "rms_fermi_velocity_1e5_m_per_s": 6.15, "resistivity_times_mean_free_path_1e-16_ohm_m2": 13.1, "lowest_plasma_frequency_eV": 4.83, "highest_plasma_frequency_eV": 5.07, "resistivity_times_mean_free_path_along_best_axis_1e-16_ohm_m2": 12.5, "resistivity_times_mean_free_path_along_worst_axis_1e-16_ohm_m2": 13.4}, "structure": {"cell": {"a": 3.492, "c": 10.752}, "sites": [["Y", "1a", 0, 0, 0], ["Y", "2g", 0, 0, 0.3466], ["Ru", "1d", 0.5, 0.5, 0.5], ["Au", "2h", 0.5, 0.5, 0.1722]], "relaxed_in": "r²SCAN", "starting_structure": "a calculated one from the Alexandria database"}, "ground_state": {"method": "r²SCAN", "program": "dft", "energy_above_hull_meV_per_atom": 19, "magnetic_order": "none"}, "notes_on_the_results": {"notes": ["The plasma frequency is 4.83 eV in the ab plane and 5.07 along c, with a root mean square of 4.91. On their own k-mesh, these sums have 0.53 states per eV and atom at the Fermi level.", "The resistivity times λ is 13.4 × 10⁻¹⁶ Ω m² in the ab plane and 12.5 along c, with a harmonic mean of 13.1."]}, "run_times": {"this_property": ["r²SCAN single point with band energies, 2 runs (6 atoms, 324 k-points): 14 s (bands at 72 k-points) and 15 s (bands at 162 k-points) on 4 vCPUs (AMD EPYC).", "r²SCAN single point with band energies, 3 runs (6 atoms, 324 k-points): from 8 s to 13 s (both of those: bands at 320 k-points) on 16 vCPUs (AMD EPYC), summing to 30 s.", "BoltzTraP2, band interpolation and Boltzmann transport, 3 runs (6 atoms): from 5 s (5 bands, 72 irreducible k-points) to 7 s (6 bands, 371 irreducible k-points) on 4 vCPUs (AMD EPYC), summing to 18 s.", "Together these used 11 vCPU-minutes."]}}